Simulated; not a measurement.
{"formula": "Na2PdCl6", "space_group": "R-3", "property": "spin–orbit splittings at the band edges", "method": {"name": "r²SCAN with spin–orbit coupling", "program": "dft", "known_error": "In our tests on 11 semiconductors with no atom heavier than tellurium, r²SCAN's split-off energies were typically 5% under the measured ones (in Carrier and Wei, arXiv:cond-mat/0403409), while its gaps are usually too narrow, and its spin splittings have had only one test against measurement (Sakano et al., arXiv:1205.3005)."}, "notes": ["The bands, and so the gap, were made self-consistent with spin–orbit coupling, with no atom moved.", "The crystal has an inversion, which with time reversal keeps every level twofold, so no band's spins are split.", "Coordinates of k are in the reciprocal axes of the conventional cell.", "The remaining notes are on the crystal's structure and ground state.", "In our tests on compounds of Rh, Ir, Pd, Pt or Au with oxygen or a halogen, the gap in r²SCAN+rVV10 was typically 30 to 50% narrower than HSE06's, which may itself be too wide."], "values": {"r²SCAN_gap_without_the_coupling_eV": 1.76, "r²SCAN_gap_with_the_coupling_eV": 1.76, "valence_top_at": "Γ", "conduction_bottom_at": "zone-boundary point k = (0, 0.5, 1)", "valence_spin_splitting_meV": 0, "valence_spin_splitting_coefficient_α_eV_Å": 0, "conduction_spin_splitting_meV": 0, "conduction_spin_splitting_coefficient_α_eV_Å": 0}, "structure": {"cell": {"a": 6.648, "c": 16.118}, "sites": [["Na", "6c", 0, 0, 0.2986], ["Pd", "3a", 0, 0, 0], ["Cl", "18f", 0.0224, 0.4106, 0.7496]], "relaxed_in": "r²SCAN+rVV10", "starting_structure": "a calculated one, made by putting other elements into a structure from the Materials Project or the Crystallography Open Database and relaxing it with the learned potential PET-OMat"}, "ground_state": {"method": "r²SCAN+rVV10", "program": "dft", "energy_above_hull_meV_per_atom": 12, "magnetic_order": "none"}, "notes_on_the_results": {"notes": ["Without the coupling, neither edge is a threefold level that lies clear of the other bands, so no split-off energy is given.", "The remaining notes are on the crystal's structure and ground state.", "The crystal lies 12 meV per atom above another structure of this formula, one from Alexandria in space group P2_1/c."]}, "run_times": {"this_property": ["r²SCAN single point, 2 runs (9 atoms): 6 s (4×4×4 k-mesh) and 9 s (6×6×6 k-mesh) on 4 vCPUs.", "r²SCAN single point with band energies, 2 runs (9 atoms, 4×4×4 k-mesh): 5 s (bands at 12 k-points) and 7 s (bands at 70 k-points) on 4 vCPUs (AMD EPYC).", "r²SCAN+SOC single point with band energies (9 atoms, 4×4×4 k-mesh, with a search for the band edges over many further k-points): 9 s on 16 vCPUs (AMD EPYC).", "Together these used 4.2 vCPU-minutes."]}}